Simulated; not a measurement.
{"formula": "Li2ZnGe", "space_group": "F-43m", "property": "relaxed structure and ground state", "method": {"name": "PBE0", "program": "dft", "in_general": "The crystal is relaxed with density functional theory in a plane-wave PAW code, using PBE0, a hybrid functional with a quarter of exact exchange, with spin. DFT starts from a learned potential's guess (PET-MAD or PET-OMat) where that lies near the starting structure, and from the starting structure too where the guess goes far. A few collinear magnetic orders are tried wherever a moment survives, and the relaxation keeps the starting symmetry unless such an order lowers it. All this is at 0 K, for perfectly ordered crystals, without zero-point energy, spin–orbit coupling, a Hubbard U or long-range dispersion forces. Here r²SCAN relaxes each crystal first and searches its magnetic orders. PBE0 then relaxes it again on a coarser k-mesh, and its energy is corrected to the usual mesh by the change that r²SCAN shows between the two. In HSE06, where we tested it, that leaves an error of about 2 meV per atom in an insulator, and up to 20 in a metal. Where both functionals give a crystal no moments and a gap of over 0.15 eV, and r²SCAN shows that the coarser mesh displaces its structure, that is corrected in the same way."}, "values": {"volume_Å3_per_atom": 14.29, "density_g_per_cm3": 4.41, "formation_energy_eV_per_atom": -0.365, "band_gap_eV": 0.93, "least_direct_gap_eV": 1.8, "magnetic_order": "none"}, "structure": {"cell": {"a": 6.115}, "sites": [["Li", "4a", 0, 0, 0], ["Li", "4c", 0.25, 0.25, 0.25], ["Zn", "4b", 0.5, 0.5, 0.5], ["Ge", "4d", 0.75, 0.75, 0.75]], "relaxed_in": "PBE0", "starting_structure": "a measured one from the Crystallography Open Database", "before_relaxation": {"space_group": "F-43m", "cell": {"a": 6.114}, "sites": [["Li", "4a", 0, 0, 0], ["Li", "4c", 0.25, 0.25, 0.25], ["Zn", "4b", 0.5, 0.5, 0.5], ["Ge", "4d", 0.75, 0.75, 0.75]]}}, "measured": ["Measured at an unlisted temperature: a = 6.114 Å (Solid State Sciences 8, 208, 2006; COD 1528672). The relaxed volume is 0.1% larger."], "notes_on_the_results": {"notes": ["Relaxed Li₂ZnGe: space group F-43m, 4 atoms in the primitive cell, 14.29 Å³ per atom, 4.41 g/cm³", "Neighbours: Li1 has 4 Ge at 2.65 Å, 4 Li at 2.65 Å and 6 Zn at 3.06 Å. Li2 has 4 Zn at 2.65 Å, 4 Li at 2.65 Å and 6 Ge at 3.06 Å. Zn has 10 Li (4 at 2.65 and 6 at 3.06 Å) and 4 Ge at 2.65 Å. Ge has 10 Li (4 at 2.65 and 6 at 3.06 Å) and 4 Zn at 2.65 Å.", "Formation energy: −0.365 eV per atom, from bcc Li (space group Im-3m), hcp Zn (space group P6_3/mmc) and Ge (space group Fd-3m).", "Magnetism: no moments.", "r²SCAN had relaxed the crystal to 14.18 Å³ per atom.", "Band gap (PBE0): 0.93 eV, indirect, from Γ to X. The least direct gap is 1.80 eV, at Γ. On this structure r²SCAN's gap is 0.28 eV, and its least direct gap is 0.92 eV."]}, "run_times": {"this_calculation": ["r²SCAN single point, 7 runs (4 atoms): from 2 s (6×6×6 k-mesh, light settings) to 3 s (864 k-points) on 4 vCPUs (AMD EPYC), summing to 19 s.", "r²SCAN relaxation (4 atoms, 7×7×7 k-mesh, 4 steps): 3 s on 4 vCPUs (AMD EPYC).", "PBE0 relaxation (4 atoms, 5×5×5 k-mesh, 4 steps): 7 s on 16 vCPUs (AMD EPYC).", "r²SCAN single point with band energies, 2 runs (4 atoms, 7×7×7 k-mesh): 3 s (bands at 83 k-points) and 4 s (bands at 12 k-points) on 4 vCPUs (AMD EPYC).", "PBE0 single point (4 atoms, 7×7×7 k-mesh): 9 s on 16 vCPUs (AMD EPYC).", "PBE0 single point with band energies (4 atoms, 7×7×7 k-mesh, bands at 3 k-points): 15 s on 16 vCPUs (Intel Xeon).", "Together these used 10 vCPU-minutes."]}}